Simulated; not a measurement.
{"material": "amorphous Ge₄₄Sb₁₇Se₃₉", "nominal_atomic_percent": {"Ge": 44.0, "Sb": 17.0, "Se": 39.0}, "how_its_cells_were_made": "A learned potential (a NEP) cooled 6 melts of about 100 atoms (starting temperature 1200 K) at 0.7 K/ps, under 0.3 GPa, and another, PET-MAD, annealed them. VASP, in r²SCAN+rVV10 without spin, then relaxed each glass's atoms and volume at 0 K. The melts were cooled under a load, which was chosen to bring six trial glasses near their measured densities. So fast a quench leaves more disorder than a real glass has, and the composition may really crystallise or unmix.", "cell": "Number 3 of 6. One cell's values scatter about the glass's.", "atoms_in_the_cell": {"Ge": 43, "Sb": 16, "Se": 38}, "structure": {"method": "A learned potential's quench, last relaxed in r²SCAN+rVV10 by our DFT code.", "cubic_cell_side_angstrom": 13.794, "positions_angstrom": {"Ge": [[4.65, 6.84, 0.38], [10.1, 11.49, 1.95], [2.21, 10.93, 6.68], [5.51, 3.86, 5.69], [11.61, 5.15, 11.06], [12.84, 9.27, 4.29], [13.56, 5.29, 3.46], [13.62, 2.99, 6.44], [5.07, 5.01, 9.77], [5.4, 2.39, 9.06], [10.24, 11.45, 6.4], [10.77, 13.2, 0.35], [12.32, 1.69, 2.84], [4.0, 3.03, 13.22], [4.35, 7.29, 5.97], [10.85, 10.67, 4.15], [1.14, 3.06, 10.03], [0.15, 8.95, 2.12], [4.04, 11.99, 9.99], [11.14, 3.73, 5.9], [2.0, 4.17, 7.03], [0.01, 9.63, 6.56], [10.36, 7.86, 8.81], [13.13, 12.45, 13.63], [10.61, 2.58, 12.95], [11.63, 9.95, 7.89], [5.68, 0.03, 10.28], [11.98, 6.98, 4.36], [8.03, 3.87, 4.84], [9.22, 5.62, 8.13], [9.03, 10.68, 12.17], [9.1, 13.2, 12.32], [7.37, 10.61, 8.95], [4.39, 9.67, 6.67], [7.96, 10.54, 6.63], [7.08, 7.52, 11.12], [5.04, 9.96, 9.05], [5.29, 5.61, 2.52], [9.06, 8.94, 3.99], [12.97, 9.89, 13.77], [2.34, 11.92, 2.51], [13.03, 2.22, 12.82], [8.79, 9.16, 10.28]], "Sb": [[2.79, 9.31, 2.41], [1.95, 6.35, 5.36], [7.77, 0.34, 6.47], [13.69, 13.63, 5.18], [1.14, 9.95, 10.17], [0.22, 0.08, 11.43], [12.17, 10.66, 10.43], [5.9, 11.25, 5.1], [2.39, 11.69, 12.07], [0.8, 8.14, 12.39], [6.67, 1.94, 1.43], [6.75, 9.8, 2.76], [3.36, 9.23, 13.39], [10.31, 9.32, 0.33], [6.47, 13.34, 12.89], [3.73, 1.8, 1.87]], "Se": [[7.45, 4.37, 2.36], [11.38, 3.93, 3.39], [10.89, 3.99, 9.17], [11.78, 13.19, 10.25], [6.35, 2.96, 12.79], [13.71, 0.83, 7.56], [6.99, 7.02, 13.45], [3.25, 5.26, 12.95], [10.12, 1.56, 1.27], [10.35, 0.02, 6.76], [10.29, 4.92, 13.05], [0.06, 6.62, 1.41], [11.8, 7.46, 10.8], [7.76, 12.94, 9.31], [0.83, 2.14, 4.35], [9.38, 1.54, 11.21], [7.69, 5.37, 10.28], [4.76, 7.98, 10.35], [7.55, 2.55, 7.85], [2.29, 5.09, 9.21], [8.14, 1.54, 4.17], [3.87, 2.43, 6.87], [5.99, 7.21, 4.18], [9.97, 6.98, 3.03], [2.9, 1.88, 11.43], [0.0, 4.37, 11.91], [0.12, 12.71, 2.13], [4.08, 13.02, 1.29], [0.17, 2.52, 1.16], [11.63, 6.07, 6.52], [1.04, 7.67, 7.47], [3.79, 4.31, 3.86], [2.59, 12.76, 8.23], [2.49, 12.69, 4.88], [6.62, 10.71, 12.74], [7.86, 12.19, 2.35], [8.45, 8.26, 6.24], [5.69, 5.77, 7.35]]}}, "density": {"method": "The volume that VASP's r²SCAN+rVV10 gave after the learned potential's quench.", "known_error": "It was about 4% under the measured density in 32 chalcogenide glasses and films.", "g_per_cm3": 5.11}, "thermal_conductivity": {"method": "Calculated by the harmonic theory of Allen and Feldman, in r²SCAN+rVV10 without spin, by our plane-wave PAW DFT code. That relaxed the cell's atoms again at its volume, to 0.003 eV/Å, and found its force constants by perturbation theory, at 300 eV and Γ. They were interpolated to 4×4×4 wavevectors, with the long-ranged forces of the Born charges. A mode's diffusivity sums its couplings to the others by the heat flux, and we gave that sum's delta function a Gaussian's standard deviation of 0.44 meV, which is four spacings of the lower half of the modes. The modes have Bose–Einstein statistics, and the structure is frozen at every temperature. Anharmonicity, the long free paths of sound waves, any electrons' heat and a film's interfaces are left out.", "known_error": "It usually reads low, and it failed its check on changes. For about 35 chalcogenide glasses and films at room temperature, it gave a median of about 0.75 of the measured value, and 0.6 to 1.15 for eight in ten. Most bulk selenides read about 0.7, as did Ge₂Sb₂Te₅, the best-measured film, while one laboratory's films and two Te-rich glasses mostly read high. It followed the changes among bulk Ge–Ga–Se glasses, but among like tellurides it did worse than assuming none. Other temperatures are unchecked, and many such glasses soften or crystallise below 600 K.", "at_300_k_w_per_m_k": 0.198, "along_x_y_and_z_at_300_k_w_per_m_k": [0.187, 0.2, 0.206], "by_temperature_w_per_m_k": {"100 K": 0.176, "150 K": 0.188, "200 K": 0.194, "250 K": 0.196, "300 K": 0.198, "400 K": 0.199, "500 K": 0.2, "600 K": 0.2}}, "dielectric_response": {"method": "Perturbation theory in r²SCAN+rVV10 by our DFT code, on one shifted k-point, with the ions' part from the harmonic modes at Γ. One soft mode can dominate that part in a cell.", "known_error": "These weren't checked against measurements, and defect levels in a quenched cell's gap can inflate them. In 99 chalcogenide cells the electronic constant was a median 6% above that of a method in VASP, and the static one 9%. In this cell, the program warned that the k-points may be too few for this response.", "electronic_dielectric_constant": 16.7, "static_dielectric_constant": 26.2, "mean_born_charges_e": {"Ge": 1.5, "Sb": 1.1, "Se": -2.15}}, "run_times": ["r²SCAN+rVV10 relaxation, perturbation theory with a field and Allen–Feldman sums in our DFT code (97 atoms): 897 s on 16 vCPUs (AMD EPYC)."]}